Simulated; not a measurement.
{"formula": "Ti2AlC", "space_group": "P6_3/mmc", "property": "relaxed structure and ground state", "method": {"name": "r²SCAN+rVV10", "program": "dft", "in_general": "The crystal is relaxed with density functional theory in a plane-wave PAW code, using r²SCAN+rVV10, with spin. That is r²SCAN, a meta-GGA functional, with the nonlocal rVV10 term for dispersion forces. DFT starts from a learned potential's guess (PET-MAD or PET-OMat) where that lies near the starting structure, and from the starting structure too where the guess goes far. A few collinear magnetic orders are tried wherever a moment survives, and the relaxation keeps the starting symmetry unless such an order lowers it. All this is at 0 K, for perfectly ordered crystals, without zero-point energy, spin–orbit coupling or a Hubbard U."}, "structure": {"cell": {"a": 3.05, "c": 13.691}, "sites": [["Ti", "4f", "1/3", "2/3", 0.5836], ["Al", "2c", "1/3", "2/3", 0.25], ["C", "2a", 0, 0, 0]], "relaxed_in": "r²SCAN+rVV10", "starting_structure": "a calculated one from the Materials Project", "before_relaxation": {"space_group": "P6_3/mmc", "cell": {"a": 3.057, "c": 13.686}, "sites": [["Ti", "4f", "1/3", "2/3", 0.584], ["Al", "2c", "1/3", "2/3", 0.25], ["C", "2a", 0, 0, 0]]}}, "values": {"volume_Å3_per_atom": 13.78, "density_g_per_cm3": 4.06, "formation_energy_eV_per_atom": -0.802, "cohesive_energy_eV_per_atom": 6.12, "band_gap_eV": 0.0, "magnetic_order": "none"}, "notes_on_the_results": {"notes": ["Relaxed Ti₂AlC: space group P6_3/mmc, 8 atoms in the primitive cell, 13.78 Å³ per atom, 4.06 g/cm³", "Neighbours: Ti has 3 C at 2.10 Å, 3 Al at 2.88 Å and 9 Ti (3 at 2.89 and 6 at 3.05 Å). Al has 6 Ti at 2.88 Å and 6 Al at 3.05 Å [anticuboctahedron]. C has 6 Ti at 2.10 Å [CTi₆ octahedron, angles 87 to 93°].", "Formation energy: −0.802 eV per atom, from ω-Ti (space group P6/mmm, lower in r²SCAN+rVV10 than its usual form), fcc Al (space group Fm-3m) and graphite (space group P6_3/mmc).", "Magnetism: no moments. No lower state came from starting with parallel spins.", "Band gap (r²SCAN+rVV10): none, so it is a metal. The density of states at the Fermi level, averaged over about 0.1 eV, is 0.31 per eV per atom."]}, "run_times": {"this_calculation": ["r²SCAN+rVV10 single point, 5 runs (8 atoms): from 5 s (432 k-points, light settings) to 16 s (128 k-points, spin-polarised) on 4 vCPUs, summing to 53 s.", "r²SCAN+rVV10 relaxation (8 atoms, 432 k-points, 6 steps): 9 s on 16 vCPUs (AMD EPYC).", "r²SCAN+rVV10 single point with band energies (8 atoms, 507 k-points, bands at 164 k-points): 4 s on 16 vCPUs (AMD EPYC).", "Together these used 7.0 vCPU-minutes."]}}